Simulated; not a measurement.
{"formula": "PdAu3Al", "space_group": "C2/m", "property": "band gap", "method": {"name": "HSE06, without phonons or spin–orbit coupling", "program": "dft", "known_error": "In our tests HSE06 closed several narrow gaps, of up to 0.3 eV, and an optical one of 0.75 eV. A zero can also be false where the real crystal has a lower symmetry."}, "values": {"band_gap_eV": 0.0, "band_gap_with_spin_orbit_eV": null}, "structure": {"cell": {"a": 12.047, "b": 2.94, "c": 9.361, "beta": 98.55}, "sites": [["Pd", "4i", 0.041, 0, 0.162], ["Au", "4i", 0.1161, 0, 0.4601], ["Au", "4i", 0.2549, 0, 0.7317], ["Au", "4i", 0.3504, 0, 0.0401], ["Al", "4i", 0.4364, 0, 0.3185]], "relaxed_in": "r²SCAN", "starting_structure": "a calculated one from the Alexandria database"}, "ground_state": {"method": "r²SCAN", "program": "dft", "energy_above_hull_meV_per_atom": 52, "band_gap_eV": 0.0, "band_gap_with_spin_orbit_eV": 0.0, "magnetic_order": "none"}, "notes_on_the_results": {"notes": ["HSE06 with spin–orbit coupling wasn't run, since so plain a metal would have no gap with it either."]}, "run_times": {"this_property": ["HSE06 single point with band energies (10 atoms, 108 k-points, bands at 12 k-points): 34 s on 16 vCPUs (AMD EPYC)."]}}